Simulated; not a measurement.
{"formula": "MgPd3Al2", "space_group": "P4/mmm", "property": "surface energy and work function", "of": {"face": "(1 0 0)", "termination": "half a plane of Pd, with MgAl2 at 1.52 Å beneath it as cut"}, "method": {"name": "r²SCAN on a slab", "program": "dft", "known_error": "In our r²SCAN tests, work functions were 0.2 eV too low on average and up to 0.7 (37 faces of 16 crystals), and five elements' mean surface energies within 21% of measurement; compounds' are untested."}, "notes": ["The surface stress is rough: in our test on one face of a metal, it went from 0.8 to 1.9 N/m with the mesh and the thickness.", "The cut leaves half of one plane on each side, and a face that ends in a whole plane can have very different values.", "The cut breaks 27.4 Pd–Al (2.58 to 2.66 Å), 17.1 Pd–Pd (2.99 to 3.04 Å), 13.7 Mg–Pd (2.81 Å), 6.8 Al–Al (3.04 Å) and 3.4 Mg–Mg (3.04 Å) bonds per nm², for the two new faces together.", "The slab is bare and stoichiometric. A learned potential (PET-OMat) chose its cut and starting positions, from which r²SCAN relaxed it. A reconstruction may have been missed, and no other thickness was tried."], "structure": {"cell": {"a": 3.039, "c": 9.612}, "sites": [["Mg", "1a", 0, 0, 0], ["Pd", "1d", 0.5, 0.5, 0.5], ["Pd", "2h", 0.5, 0.5, 0.189], ["Al", "2g", 0, 0, 0.3375]], "relaxed_in": "r²SCAN", "starting_structure": "a calculated one from the Alexandria database", "slab": {"atoms": 60, "thickness_A": 15.2, "surface_cell": {"a": 3.04, "b": 19.22, "gamma": 90.0}}}, "values": {"surface_energy_J_per_m2": 1.79, "work_function_eV": 4.32, "tensile_surface_stress_averaged_over_directions_N_per_m": 2.0, "outer_atoms_move_out_from_slab_middle_A": {"Pd": -0.12}}, "ground_state": {"method": "r²SCAN", "program": "dft", "energy_above_hull_meV_per_atom": 3, "magnetic_order": "none"}, "notes_on_the_results": {"notes": ["Another cut of this face gives 1.85 J/m², as the mean of its two sides.", "Another cut of this face gives 1.76 J/m²."]}, "run_times": {"this_property": ["The learned potential PET-OMat, first guess at the structure, which DFT may not use (6 atoms): 8 s on 4 vCPUs (AMD EPYC).", "The learned potential PET-OMat, screening and relaxations of candidate slabs, 4 runs (at most 112 atoms): from 28 s (1 face) to 2.5 min (13 faces) on 16 vCPUs (AMD EPYC), summing to 4.4 min.", "r²SCAN relaxation in a fixed cell, 6 runs (cell with vacuum): from 22 s (12 atoms, 144 k-points, 4 steps) to 85 s (60 atoms, 24 k-points, 5 steps) on 16 vCPUs (Intel Xeon), summing to 5.5 min.", "r²SCAN single point, 8 runs: from 12 s (12 atoms, 1,134 k-points) to 2.4 min (30 atoms, 108 k-points, cell with vacuum) on 16 vCPUs (Intel Xeon), summing to 7.4 min.", "r²SCAN single point, 4 runs: from 19 s (6 atoms, 2,268 k-points) to 37 s (12 atoms, 324 k-points, cell with vacuum) on 4 vCPUs (Intel Xeon), summing to 2.0 min.", "Together these used 4.7 vCPU-hours.", "These runs were for 6 cuts of its faces together."]}}